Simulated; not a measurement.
{"material": "Pm-3m NdB₆(111) on Pnma NiSi(001)", "family": "joints between two conductors", "design": {"substrate": "NiSi", "film": "NdB6", "fit": 1}, "method": "One abrupt interface between two stoichiometric slabs in vacuum, at 0 K, with the film strained to the substrate. Indices are on the axes of each space group's standard setting. Each crystal was relaxed beforehand in r²SCAN+rVV10 in VASP. The learned potential PET-MAD ranked its faces and endings, and with D3 chose the arrangement, and but for magnetic metals and some other magnets set the film's thinning and inner displacements and each slab's far face, which DFT holds as they are. r²SCAN+rVV10 in our DFT code (PAW, 480 eV, dipole correction) relaxed up to 6 Å on each side of the interface, and the same atoms of each slab alone, for up to three pairs of endings. The values are those of the pair with the highest work of separation less the cost of its two cuts, which is the potential's less what the bare slabs gain in DFT.", "check_against_measurements": {"summary": "The works were compared with published values for 30 pairs. The 6 pairs of solid elements, whose values rest on estimated surface energies, were 0.27 J/m² off (root mean square), but the 24 of a metal on a carbide, nitride or boride, mostly measured as liquid drops and then raised by 28% (the median by which the solid metals' calculated surface energies exceed their liquids' measured surface tensions), were 1.3 J/m² too high on average, and their differences hardly beat predicting none (1.15 against 1.26 J/m²). The work functions of 41 faces, nearly all of elements, were 0.31 eV off, and 0.11 eV too low on average. Works between other compounds, and the distance, are unchecked. About a fifth of the library was added after this comparison: most of its magnets, ordered alloys and semimetals, every crystal of over 24 atoms, and those with Pr, Nd or a noble gas.", "properties": {"work of separation": {"bar": "missed, with an error in a change of 1.18 J/m², against a bar of 0.45 and 1.44 for predicting no change", "least_change_taken_as_resolved": "1.45 J/m²"}, "contact potential": {"bar": "missed, with an error in a change of 0.41 eV, against a bar of 0.30 and 0.82 for predicting no change", "least_change_taken_as_resolved": "0.45 eV"}}}, "warnings": ["The 4f electrons of Nd are held in the core, as for a trivalent atom, by pslibrary's PAW files with an added f projector that was set by agreement with VASP.", "Nothing tests how far the two crystals would react in time, or whether this interface could be grown. Other faces, endings or oxygen contents can give very different values."], "substrate": {"formula": "NiSi", "space_group": "Pnma", "lattice_lengths_A": [5.109, 3.329, 5.567], "face": "(001)", "cells_in_the_ending": 1, "outer_planes_before_relaxing": "Si, Ni at 0.6 Å, Ni at 1.3 Å, Si at 1.9 Å", "on_the_relaxed_bare_face": "each element's outermost atom lies at a depth of 0.0 Å for Si and 0.6 Å for Ni", "bare_work_function_eV": 4.64}, "film": {"formula": "NdB6", "space_group": "Pm-3m", "lattice_lengths_A": [4.124, 4.124, 4.124], "face": "(111)", "cells_in_the_ending": 1, "outer_planes_before_relaxing": "B₃, Nd at 0.5 Å, B₃ at 1.0 Å, B₃ at 2.4 Å", "on_the_relaxed_bare_face": "each element's outermost atom lies at a depth of 0.0 Å for B and 0.5 Å for Nd", "note": "The lattice lengths are the unstrained crystal's, and the bare levels the strained film's.", "bare_work_function_eV": 4.07}, "fit": "4 cells of NdB₆(111) on 7 of NiSi(001), with [10-1] along [1-10], in 119.0 Å² and 280 atoms; the film is strained by +4.8% and −3.6% in the plane and −0.3% along its normal", "values": {"work_of_separation_J_per_m2": 2.14, "shortest_distance_across_A": 1.95, "contact_potential_eV": -0.57}, "standard_errors": {}, "definitions": {"work_of_separation_J_per_m2": "The energy to part the interface into two relaxed slabs, with the film still strained.", "shortest_distance_across_A": "The shortest distance between an atom of the substrate and one of the film.", "contact_potential_eV": "The film's work function less the substrate's, on the bare faces that join."}, "search": ["the learned potential PET-MAD, with D3's dispersion, relaxed 32 placings, and has a work of separation of 2.17 J/m² for this one", "NiSi ends, before relaxing and in one cell of its face, in Si, Ni at 0.6 Å, Ni at 1.3 Å, Si at 1.9 Å", "NdB₆ ends, before relaxing and in one cell of its face, in B₃, Nd at 0.5 Å, B₃ at 1.0 Å, B₃ at 2.4 Å", "the potential has no spin, and was given La in place of Nd"], "other_endings": [], "bonding": "shortest distance across 1.95 Å (B–Si, the film's atom first); contacts within 1.17 times their covalent radii and 0.7 Å of both atoms' shortest: B–Si 8.4 per nm² at 1.95–2.22 Å, B–Ni 7.6 per nm² at 2.16–2.36 Å, Nd–Ni 3.4 per nm² at 3.26–3.52 Å", "structure": {"cell_A": [[3.329, 5.109, 0.0], [-16.643, 10.218, 0.0], [0.0, 0.0, 38.4]], "symbols": "Si Ni Ni Si Si Ni Ni Si Si Ni Ni Si Si Ni Ni Si Si Ni Ni Si Si Ni Ni Si Si Ni Ni Si Si Ni Ni Si Si Ni Ni Si Si Ni Ni Si Si Ni Ni Si Si Ni Ni Si Si Ni Ni Si Si Ni Ni Si Si Ni Ni Si Si Ni Ni Si Si Ni Ni Si Si Ni Ni Si Si Ni Ni Si Si Ni Ni Si Si Ni Ni Si Si Ni Ni Si Si Ni Ni Si Si Ni Ni Si Si Ni Ni Si Si Ni Ni Si Si Ni Ni Si Si Ni Ni Si Si Ni Ni Si Si Ni Ni Si Si Ni Ni Si Si Ni Ni Si Si Ni Ni Si Si Ni Ni Si Si Ni Ni Si B B B Nd B B B B B B Nd B B B B B B Nd B B B B B B Nd B B B B B B Nd B B B B B B Nd B B B B B B Nd B B B B B B Nd B B B B B B Nd B B B B B B Nd B B B B B B Nd B B B B B B Nd B B B B B B Nd B B B B B B Nd B B B B B B Nd B B B B B B Nd B B B B B B Nd B B B B B B Nd B B B B B B Nd B B B B B B Nd B B B", "substrate_atoms": 140, "positions_from_the_learned_potential_A": [[-10.82, 11.15, 6.93], [-12.48, 12.64, 7.34], [-15.81, 10.13, 8.0], [-10.82, 13.68, 8.48], [-12.48, 11.83, 9.5], [-10.82, 10.24, 10.05], [-10.82, 12.82, 10.71], [-12.48, 14.41, 11.31], [-10.82, 11.13, 12.22], [-12.48, 12.73, 12.81], [-15.81, 10.18, 13.49], [-10.82, 13.69, 14.08], [-12.47, 11.85, 15.0], [-10.82, 10.27, 15.65], [-10.81, 12.77, 16.29], [-12.48, 14.38, 16.84], [-10.83, 11.25, 18.04], [-12.73, 12.74, 18.38], [-15.61, 10.1, 19.03], [-10.84, 13.45, 19.44], [-7.49, 11.15, 6.93], [-9.15, 12.64, 7.34], [-12.48, 10.13, 8.0], [-10.82, 8.57, 8.48], [-9.15, 11.83, 9.5], [-7.49, 10.24, 10.05], [-10.82, 7.71, 10.71], [-12.48, 9.3, 11.31], [-7.49, 11.13, 12.22], [-9.15, 12.73, 12.81], [-12.48, 10.18, 13.49], [-10.82, 8.58, 14.08], [-9.17, 11.86, 14.99], [-7.51, 10.24, 15.56], [-10.82, 7.73, 16.21], [-12.48, 9.3, 16.87], [-7.47, 11.11, 17.65], [-12.24, 7.65, 18.39], [-12.74, 10.11, 19.1], [-10.74, 9.14, 19.46], [-4.16, 6.04, 6.93], [-5.83, 7.53, 7.34], [-5.82, 10.13, 8.0], [-4.16, 8.57, 8.48], [-5.82, 6.72, 9.5], [-4.16, 5.13, 10.05], [-4.16, 7.71, 10.71], [-5.82, 9.3, 11.31], [-4.16, 6.02, 12.22], [-5.82, 7.62, 12.81], [-5.82, 10.18, 13.49], [-4.16, 8.58, 14.08], [-5.81, 6.75, 15.04], [-4.16, 5.16, 15.65], [-4.08, 7.68, 16.3], [-5.83, 9.23, 16.79], [-3.97, 6.04, 17.96], [-5.74, 7.54, 18.27], [-6.08, 10.0, 18.99], [-4.1, 8.61, 19.31], [-7.49, 6.04, 6.93], [-9.15, 7.53, 7.34], [-9.15, 10.13, 8.0], [-7.49, 8.57, 8.48], [-9.15, 6.72, 9.5], [-7.49, 5.13, 10.05], [-7.49, 7.71, 10.71], [-9.15, 9.3, 11.31], [-7.49, 6.02, 12.22], [-9.15, 7.62, 12.81], [-9.15, 10.18, 13.49], [-7.49, 8.58, 14.08], [-9.16, 6.74, 14.99], [-7.48, 5.14, 15.64], [-7.53, 7.66, 16.28], [-9.18, 9.32, 16.91], [-7.66, 6.02, 17.88], [-9.41, 7.62, 18.36], [-8.83, 10.21, 19.11], [-7.53, 8.25, 19.26], [-0.83, 6.04, 6.93], [-2.5, 7.53, 7.34], [-5.82, 5.02, 8.0], [-4.16, 3.46, 8.48], [-2.5, 6.72, 9.5], [-0.83, 5.13, 10.05], [-4.16, 2.6, 10.71], [-5.82, 4.19, 11.31], [-0.83, 6.02, 12.22], [-2.5, 7.62, 12.81], [-5.82, 5.07, 13.49], [-4.16, 3.47, 14.08], [-2.51, 6.74, 14.97], [-0.84, 5.14, 15.55], [-4.2, 2.63, 16.22], [-5.81, 4.25, 16.94], [-0.87, 6.02, 17.62], [-2.29, 7.64, 18.43], [-5.9, 5.18, 19.1], [-4.1, 3.91, 19.37], [-14.14, 11.15, 6.93], [0.83, 2.42, 7.34], [0.83, 5.02, 8.0], [-14.15, 13.68, 8.48], [0.83, 1.61, 9.5], [-14.15, 10.24, 10.05], [-14.15, 12.82, 10.71], [0.83, 4.19, 11.31], [-14.15, 11.13, 12.22], [0.83, 2.51, 12.81], [0.83, 5.07, 13.49], [-14.15, 13.69, 14.08], [0.82, 1.63, 15.0], [-14.14, 10.24, 15.57], [-14.14, 12.83, 16.2], [0.82, 4.19, 16.85], [-14.14, 11.11, 17.67], [1.02, 2.5, 18.26], [0.46, 5.04, 19.07], [2.38, 4.01, 19.44], [-0.83, 0.94, 6.93], [-2.5, 2.42, 7.34], [-2.5, 5.02, 8.0], [-0.83, 3.46, 8.48], [-2.5, 1.61, 9.5], [2.5, 5.13, 10.05], [-0.83, 2.6, 10.71], [-2.5, 4.19, 11.31], [-0.83, 0.91, 12.22], [-2.5, 2.51, 12.81], [-2.5, 5.07, 13.49], [-0.83, 3.47, 14.08], [-2.5, 1.64, 15.0], [2.49, 5.16, 15.63], [-0.84, 2.54, 16.28], [-2.49, 4.16, 16.83], [-0.86, 0.92, 17.95], [-2.7, 2.47, 18.34], [-2.11, 4.94, 19.09], [-0.82, 3.06, 19.35], [-3.4, 3.14, 31.47], [-5.18, 6.82, 31.47], [-0.95, 6.88, 31.47], [-6.1, 3.97, 31.05], [-3.16, 4.61, 30.75], [-3.94, 6.13, 30.72], [-2.23, 6.1, 30.76], [-3.02, 6.62, 29.26], [-2.25, 5.09, 29.28], [-3.97, 5.12, 29.25], [-5.79, 7.33, 28.7], [-2.83, 7.99, 28.29], [-6.94, 4.43, 28.28], [-5.19, 4.4, 28.29], [-6.02, 4.92, 26.85], [-5.25, 3.38, 26.86], [-3.66, 8.52, 26.84], [-3.01, 5.61, 26.34], [-5.83, 6.28, 25.84], [-4.12, 2.75, 25.82], [-4.87, 7.8, 25.84], [-3.18, 3.24, 24.4], [-4.91, 6.77, 24.41], [-0.83, 6.85, 24.39], [-6.0, 3.88, 23.77], [-2.95, 4.6, 23.37], [-3.75, 6.15, 23.39], [-2.02, 6.13, 23.37], [-2.89, 6.64, 21.89], [-2.06, 5.13, 21.86], [-3.83, 5.12, 21.97], [-3.24, 2.04, 21.55], [-2.72, 7.96, 20.82], [-6.76, 4.48, 20.98], [-5.08, 4.43, 21.04], [-5.89, 8.25, 31.47], [-11.0, 6.82, 31.47], [-6.78, 6.88, 31.47], [-8.6, 9.08, 31.05], [-5.66, 9.72, 30.75], [-9.76, 6.13, 30.72], [-8.05, 6.1, 30.76], [-8.85, 6.62, 29.26], [-8.07, 5.09, 29.28], [-6.47, 10.23, 29.25], [-11.62, 7.33, 28.7], [-8.65, 7.99, 28.29], [-9.43, 9.54, 28.28], [-7.68, 9.5, 28.29], [-8.52, 10.03, 26.85], [-7.74, 8.48, 26.86], [-9.48, 8.52, 26.84], [-8.83, 5.61, 26.34], [-8.32, 11.39, 25.89], [-6.62, 7.83, 25.83], [-10.69, 7.78, 25.88], [-5.71, 8.3, 24.4], [-10.76, 6.75, 24.45], [-6.68, 6.79, 24.4], [-8.48, 8.99, 23.78], [-5.55, 9.66, 23.39], [-9.65, 6.1, 23.41], [-7.92, 6.07, 23.44], [-8.76, 6.6, 21.97], [-7.95, 5.07, 21.98], [-6.38, 10.21, 21.91], [-5.79, 7.24, 21.58], [-8.59, 7.95, 21.01], [-9.4, 9.49, 21.04], [-7.67, 9.53, 20.92], [-11.72, 8.25, 31.47], [-13.5, 11.93, 31.47], [-9.27, 11.99, 31.47], [-14.42, 9.08, 31.05], [-11.48, 9.72, 30.75], [-12.26, 11.23, 30.72], [-10.55, 11.2, 30.76], [-11.34, 11.72, 29.26], [-10.57, 10.2, 29.28], [-12.29, 10.23, 29.25], [-14.11, 12.44, 28.7], [-11.15, 13.1, 28.29], [-15.26, 9.54, 28.28], [-13.51, 9.5, 28.29], [-14.34, 10.03, 26.85], [-13.57, 8.48, 26.86], [-11.98, 13.63, 26.84], [-11.33, 10.72, 26.34], [-14.16, 11.41, 25.9], [-12.43, 7.82, 25.88], [-13.19, 12.91, 25.9], [-11.53, 8.29, 24.46], [-13.25, 11.88, 24.49], [-9.17, 11.9, 24.47], [-14.33, 9.01, 23.9], [-11.34, 9.66, 23.54], [-12.12, 11.2, 23.55], [-10.39, 11.16, 23.58], [-11.23, 11.7, 22.15], [-10.44, 10.17, 22.13], [-12.16, 10.2, 22.1], [-11.7, 7.19, 21.58], [-11.01, 13.13, 21.38], [-15.09, 9.53, 21.15], [-13.39, 9.47, 21.23], [-14.22, 13.36, 31.47], [-2.68, 1.71, 31.47], [-15.1, 11.99, 31.47], [-0.28, 3.97, 31.05], [2.66, 4.61, 30.75], [-1.44, 1.02, 30.72], [0.27, 0.99, 30.76], [-0.52, 1.51, 29.26], [-16.39, 10.2, 29.28], [1.86, 5.12, 29.25], [-3.29, 2.22, 28.7], [-0.33, 2.88, 28.29], [-1.11, 4.43, 28.28], [0.64, 4.4, 28.29], [-0.2, 4.92, 26.85], [0.58, 3.38, 26.86], [-1.16, 3.41, 26.84], [-0.51, 0.5, 26.34], [-0.03, 6.31, 25.86], [1.71, 2.74, 25.87], [-2.38, 2.71, 25.87], [-14.01, 13.43, 24.46], [-2.42, 1.69, 24.46], [-14.98, 11.94, 24.46], [-0.14, 3.93, 23.81], [2.84, 4.6, 23.52], [-1.28, 1.03, 23.52], [0.46, 0.99, 23.55], [-0.38, 1.54, 22.11], [-16.24, 10.23, 22.08], [2.02, 5.13, 22.09], [-14.08, 12.14, 21.52], [-0.14, 2.92, 21.23], [-0.8, 4.5, 20.88], [0.95, 4.33, 21.07]], "relaxed_positions_A": [[-10.82, 11.15, 6.93], [-12.48, 12.64, 7.34], [-15.81, 10.13, 8.0], [-10.82, 13.68, 8.48], [-12.48, 11.83, 9.5], [-10.82, 10.24, 10.05], [-10.82, 12.82, 10.71], [-12.48, 14.41, 11.31], [-10.82, 11.13, 12.22], [-12.48, 12.73, 12.81], [-15.81, 10.18, 13.49], [-10.82, 13.69, 14.08], [-12.46, 11.86, 15.0], [-10.84, 10.26, 15.64], [-10.81, 12.75, 16.3], [-12.47, 14.37, 16.87], [-10.82, 11.28, 18.12], [-12.75, 12.72, 18.41], [-15.57, 10.08, 19.05], [-10.84, 13.4, 19.5], [-7.49, 11.15, 6.93], [-9.15, 12.64, 7.34], [-12.48, 10.13, 8.0], [-10.82, 8.57, 8.48], [-9.15, 11.83, 9.5], [-7.49, 10.24, 10.05], [-10.82, 7.71, 10.71], [-12.48, 9.3, 11.31], [-7.49, 11.13, 12.22], [-9.15, 12.73, 12.81], [-12.48, 10.18, 13.49], [-10.82, 8.58, 14.08], [-9.18, 11.86, 15.0], [-7.49, 10.25, 15.56], [-10.84, 7.74, 16.2], [-12.49, 9.29, 16.89], [-7.48, 11.12, 17.65], [-12.22, 7.65, 18.42], [-12.76, 10.08, 19.11], [-10.73, 9.13, 19.5], [-4.16, 6.04, 6.93], [-5.83, 7.53, 7.34], [-5.82, 10.13, 8.0], [-4.16, 8.57, 8.48], [-5.82, 6.72, 9.5], [-4.16, 5.13, 10.05], [-4.16, 7.71, 10.71], [-5.82, 9.3, 11.31], [-4.16, 6.02, 12.22], [-5.82, 7.62, 12.81], [-5.82, 10.18, 13.49], [-4.16, 8.58, 14.08], [-5.82, 6.75, 15.04], [-4.19, 5.15, 15.66], [-4.11, 7.68, 16.32], [-5.84, 9.23, 16.85], [-4.04, 6.03, 17.98], [-5.77, 7.57, 18.36], [-6.14, 9.99, 19.05], [-4.12, 8.66, 19.37], [-7.49, 6.04, 6.93], [-9.15, 7.53, 7.34], [-9.15, 10.13, 8.0], [-7.49, 8.57, 8.48], [-9.15, 6.72, 9.5], [-7.49, 5.13, 10.05], [-7.49, 7.71, 10.71], [-9.15, 9.3, 11.31], [-7.49, 6.02, 12.22], [-9.15, 7.62, 12.81], [-9.15, 10.18, 13.49], [-7.49, 8.58, 14.08], [-9.14, 6.74, 15.0], [-7.48, 5.13, 15.65], [-7.52, 7.66, 16.29], [-9.18, 9.35, 16.88], [-7.68, 6.05, 17.94], [-9.42, 7.65, 18.27], [-8.83, 10.22, 19.12], [-7.61, 8.22, 19.37], [-0.83, 6.04, 6.93], [-2.5, 7.53, 7.34], [-5.82, 5.02, 8.0], [-4.16, 3.46, 8.48], [-2.5, 6.72, 9.5], [-0.83, 5.13, 10.05], [-4.16, 2.6, 10.71], [-5.82, 4.19, 11.31], [-0.83, 6.02, 12.22], [-2.5, 7.62, 12.81], [-5.82, 5.07, 13.49], [-4.16, 3.47, 14.08], [-2.51, 6.74, 15.0], [-0.82, 5.14, 15.56], [-4.2, 2.63, 16.26], [-5.83, 4.24, 16.98], [-0.87, 6.02, 17.66], [-2.36, 7.61, 18.45], [-5.91, 5.21, 19.14], [-4.16, 3.84, 19.39], [-14.14, 11.15, 6.93], [0.83, 2.42, 7.34], [0.83, 5.02, 8.0], [-14.15, 13.68, 8.48], [0.83, 1.61, 9.5], [-14.15, 10.24, 10.05], [-14.15, 12.82, 10.71], [0.83, 4.19, 11.31], [-14.15, 11.13, 12.22], [0.83, 2.51, 12.81], [0.83, 5.07, 13.49], [-14.15, 13.69, 14.08], [0.82, 1.63, 15.01], [-14.14, 10.24, 15.55], [-14.14, 12.83, 16.21], [0.83, 4.18, 16.89], [-14.14, 11.08, 17.66], [1.05, 2.49, 18.29], [0.45, 5.04, 19.11], [2.38, 4.0, 19.49], [-0.83, 0.94, 6.93], [-2.5, 2.42, 7.34], [-2.5, 5.02, 8.0], [-0.83, 3.46, 8.48], [-2.5, 1.61, 9.5], [2.5, 5.13, 10.05], [-0.83, 2.6, 10.71], [-2.5, 4.19, 11.31], [-0.83, 0.91, 12.22], [-2.5, 2.51, 12.81], [-2.5, 5.07, 13.49], [-0.83, 3.47, 14.08], [-2.5, 1.64, 15.01], [2.49, 5.14, 15.65], [-0.84, 2.53, 16.29], [-2.49, 4.14, 16.85], [-0.83, 0.94, 18.01], [-2.66, 2.45, 18.39], [-2.16, 4.88, 19.05], [-0.78, 3.05, 19.42], [-3.42, 3.21, 31.48], [-5.2, 6.89, 31.48], [-0.98, 6.95, 31.49], [-6.13, 4.03, 31.06], [-3.19, 4.67, 30.76], [-3.96, 6.19, 30.74], [-2.25, 6.16, 30.77], [-3.04, 6.68, 29.27], [-2.27, 5.15, 29.29], [-3.99, 5.19, 29.26], [-5.81, 7.4, 28.71], [-2.85, 8.06, 28.3], [-6.96, 4.5, 28.29], [-5.21, 4.46, 28.3], [-6.04, 4.99, 26.86], [-5.27, 3.44, 26.87], [-3.68, 8.59, 26.85], [-3.03, 5.67, 26.35], [-5.83, 6.34, 25.9], [-4.14, 2.82, 25.85], [-4.88, 7.86, 25.9], [-3.17, 3.3, 24.43], [-4.9, 6.81, 24.47], [-0.83, 6.91, 24.41], [-5.99, 3.96, 23.89], [-2.93, 4.64, 23.42], [-3.74, 6.21, 23.45], [-2.0, 6.18, 23.43], [-2.88, 6.7, 21.96], [-2.03, 5.18, 21.93], [-3.81, 5.18, 22.02], [-3.15, 2.1, 21.62], [-2.7, 8.02, 20.87], [-6.72, 4.55, 21.04], [-5.05, 4.49, 21.08], [-5.92, 8.32, 31.48], [-11.03, 6.89, 31.48], [-6.8, 6.95, 31.49], [-8.62, 9.14, 31.06], [-5.68, 9.78, 30.76], [-9.79, 6.19, 30.74], [-8.08, 6.16, 30.77], [-8.87, 6.68, 29.27], [-8.1, 5.15, 29.29], [-6.49, 10.3, 29.26], [-11.64, 7.4, 28.71], [-8.67, 8.06, 28.3], [-9.46, 9.61, 28.29], [-7.71, 9.57, 28.3], [-8.54, 10.1, 26.86], [-7.77, 8.55, 26.87], [-9.5, 8.59, 26.85], [-8.86, 5.67, 26.35], [-8.32, 11.45, 25.93], [-6.63, 7.89, 25.87], [-10.69, 7.84, 25.93], [-5.72, 8.35, 24.43], [-10.74, 6.81, 24.5], [-6.67, 6.84, 24.46], [-8.5, 9.04, 23.87], [-5.52, 9.7, 23.45], [-9.62, 6.16, 23.48], [-7.88, 6.1, 23.54], [-8.68, 6.69, 22.09], [-7.9, 5.13, 22.05], [-6.34, 10.31, 21.98], [-5.79, 7.27, 21.68], [-8.43, 8.08, 21.25], [-9.36, 9.55, 21.1], [-7.61, 9.62, 21.01], [-11.74, 8.32, 31.48], [-13.52, 12.0, 31.48], [-9.3, 12.06, 31.49], [-14.45, 9.14, 31.06], [-11.51, 9.78, 30.76], [-12.28, 11.3, 30.74], [-10.58, 11.27, 30.77], [-11.37, 11.79, 29.27], [-10.59, 10.26, 29.29], [-12.32, 10.3, 29.26], [-14.14, 12.51, 28.71], [-11.17, 13.16, 28.3], [-15.28, 9.61, 28.29], [-13.53, 9.57, 28.3], [-14.37, 10.1, 26.86], [-13.59, 8.55, 26.87], [-12.0, 13.7, 26.85], [-11.35, 10.78, 26.35], [-14.16, 11.47, 25.94], [-12.44, 7.89, 25.91], [-13.2, 12.97, 25.95], [-11.52, 8.35, 24.49], [-13.24, 11.94, 24.54], [-9.15, 11.98, 24.5], [-14.3, 9.08, 23.93], [-11.3, 9.73, 23.59], [-12.08, 11.27, 23.61], [-10.35, 11.22, 23.64], [-11.18, 11.78, 22.21], [-10.39, 10.25, 22.18], [-12.12, 10.29, 22.16], [-11.67, 7.24, 21.61], [-10.94, 13.21, 21.43], [-15.03, 9.61, 21.2], [-13.34, 9.56, 21.31], [-14.24, 13.43, 31.48], [-2.71, 1.78, 31.48], [-15.12, 12.06, 31.49], [-0.3, 4.03, 31.06], [2.64, 4.67, 30.76], [-1.47, 1.08, 30.74], [0.24, 1.05, 30.77], [-0.55, 1.57, 29.27], [-16.42, 10.26, 29.29], [1.83, 5.19, 29.26], [-3.32, 2.29, 28.71], [-0.35, 2.95, 28.3], [-1.13, 4.5, 28.29], [0.62, 4.46, 28.3], [-0.22, 4.99, 26.86], [0.55, 3.44, 26.87], [-1.18, 3.48, 26.85], [-0.54, 0.56, 26.35], [-0.03, 6.36, 25.9], [1.7, 2.8, 25.9], [-2.39, 2.77, 25.92], [-14.0, 13.49, 24.49], [-2.41, 1.74, 24.51], [-14.97, 12.0, 24.49], [-0.1, 4.01, 23.85], [2.87, 4.64, 23.57], [-1.26, 1.07, 23.59], [0.47, 1.04, 23.6], [-0.37, 1.6, 22.18], [-16.21, 10.27, 22.14], [2.04, 5.19, 22.15], [-14.07, 12.2, 21.63], [-0.15, 2.99, 21.32], [-0.78, 4.56, 20.94], [0.95, 4.39, 21.14]], "largest_force_eV_per_A": 0.053}, "run_times": ["structure search with the learned potential PET-MAD and D3 (280 atoms): 577 s on 16 vCPUs (AMD EPYC).", "r²SCAN+rVV10 relaxation of a slab in our DFT code, 3 runs (140 to 280 atoms): 132 to 1,623 s each on 16 vCPUs (AMD EPYC, Intel Xeon).", "r²SCAN+rVV10 single point of a slab in our DFT code, 3 runs (140 to 280 atoms): 94 to 706 s each on 16 vCPUs (AMD EPYC, Intel Xeon)."]}